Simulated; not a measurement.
{"formula": "BaAgF4", "space_group": "C2/c", "property": "Bader charges", "method": {"name": "r²SCAN, with Bader's analysis of the density", "program": "our DFT code", "known_error": "In our tests on over 100 crystals, our DFT code's and VASP's mean charges of an element differed by 0.01 e in the median, and by about 0.3 e at most, in perchlorates, where our DFT code's match a calculation with all the electrons."}, "notes": ["A Bader charge is not an oxidation state: in a salt it's usually smaller, and in an alloy it also counts how the atoms share the space.", "Our own script averages the atoms' charges, and gives any maximum of the density on a bond between two like atoms of a non-metal or metalloid to those atoms.", "The remaining notes are on the crystal's structure and ground state.", "r²SCAN can choose the wrong magnetic order, or give one to a crystal that really has none."], "caution": "The crystal's structure or ground state is in some doubt; see the notes after the results.", "values": {"mean_charges_e": {"Ag": 1.2, "Ba": 1.75, "F": -0.74}, "mean_basin_volumes_Å3": {"Ag": 16.2, "Ba": 23.8, "F": 14.5}}, "structure": {"cell": {"a": 10.943, "b": 4.764, "c": 7.81, "beta": 105.99}, "sites": [["Ag", "4c", 0.25, 0.25, 0], ["Ba", "4e", 0, 0.2572, 0.25], ["F", "8f", 0.0501, 0.2474, 0.9341], ["F", "8f", 0.2444, 0.0943, 0.3365]], "relaxed_in": "r²SCAN", "starting_structure": "a calculated one from the Alexandria database"}, "ground_state": {"method": "r²SCAN", "program": "our DFT code", "energy_above_hull_meV_per_atom": 43, "magnetic_order": "ferromagnetic", "kind_of_order_is_decided_in_this_method": false}, "notes_on_the_results": {"notes": ["The remaining notes are on the crystal's structure and ground state.", "The crystal lies 43 meV per atom above another structure of this formula, one from OQMD in space group I4/mcm.", "The magnetic order is undecided, since the lowest states are too close to rank with confidence.", "Without a U, the gap in r²SCAN of a compound with moments on an open d shell can be several times too narrow."]}, "run_times": {"this_property": ["Our DFT code, r²SCAN single point with Bader charges (12 atoms, 256 k-points, spin-polarised): 28 s on 16 vCPUs (AMD EPYC)."]}}